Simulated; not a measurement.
{"formula": "SrCaGaGeN", "space_group": "P2_1/m", "property": "refractive index and optical absorption", "method": {"name": "r²SCAN by independent particles, moved to HSE06's gap, without excitons, local fields, phonons or spin–orbit coupling", "program": "dft", "known_error": "In our tests on 54 crystals with direct gaps over 1.2 eV, it missed the refractive index measured below the gap by 3% on average, while Abbe numbers were about a quarter too high, and absorption near the edge was often only half the measured."}, "notes": ["Coordinates of k are in the reciprocal axes of the conventional cell."], "caution": "The crystal's structure or ground state is in some doubt; see the notes after the results.", "values": {"refractive_index_at_long_wavelengths": 3.3, "electronic_permittivity": 10.9, "refractive_index_at_589_nm": 3.3, "refractive_index_at_589_nm_by_polarisation": {"at 20° from c": 2.76, "along b": 3.63, "at 38° from a": 3.61}, "birefringence_at_long_wavelengths": 0.794, "birefringence_at_589_nm": 0.877, "abbe_number": null, "onset_of_direct_absorption_at_1_per_μm_eV": 1.49, "onset_above_band_gap_eV": 1.0, "onset_of_direct_absorption_at_10_per_μm_eV": 1.55, "direct_absorption_at_589_nm_per_μm": 31, "efficiency_of_an_ideal_solar_cell_0.5_μm_thick_by_direct_absorption_percent": 5.9}, "structure": {"cell": {"a": 6.769, "b": 3.995, "c": 8.494, "beta": 108.36}, "sites": [["Sr", "2e", 0.1914, 0.25, 0.3765], ["Ca", "2e", 0.1876, 0.25, 0.9669], ["Ga", "2e", 0.5345, 0.25, 0.7734], ["Ge", "2e", 0.6795, 0.25, 0.2882], ["N", "2e", 0.8276, 0.25, 0.8421]], "relaxed_in": "r²SCAN", "starting_structure": "a calculated one from the Open Quantum Materials Database"}, "ground_state": {"method": "r²SCAN", "program": "dft", "energy_above_hull_meV_per_atom": 0, "magnetic_order": "none"}, "notes_on_the_results": {"notes": ["Every transition is moved up by 0.30 eV, which makes the least direct gap 1.24 eV, as in HSE06. The band gap in HSE06 is 0.49 eV, and without phonons nothing is absorbed between the two.", "The transition across r²SCAN's least direct gap, at a point near k = (0.05, 0, 0.02), is forbidden or nearly so: its Kane energy 2|p|²/m is under 0.01 eV. The first transition at that point whose mean Kane energy is 1 eV or more lies 0.48 eV higher.", "Some polarisation reaches 1 per μm at 1.48 eV, and at 1.56 eV all of them do, a spread of 0.08 eV. The first polarisation lies along b and the last nearly perpendicular to the bc plane, 90° apart.", "Up to 8 eV, the mean ε₂, smoothed, has peaks of 12 at 1.8 eV and 12 at 3.3 eV.", "Light of 589 nm lies above the direct gap, so the index there is the real part of a complex one, which we haven't tested and which can change fast with the wavelength. The mean index doesn't rise from 656 nm to 486, where it is 3.58 and 3.37, so it has no Abbe number.", "Sunlight (AM1.5G) offers 66.8 mA/cm² above the band gap of 0.49 eV, of which a film 500 nm thick on a mirror, with no reflection at its front, absorbs 30.4 by direct transitions. With only the radiative loss of a perfect absorber with that gap, a film's efficiency would be 5.9%. With so indirect a gap a real film also absorbs with a phonon's help, as silicon does, and could be far more efficient.", "The onsets share the error of HSE06's gap. In our tests on 27 semiconductors to which it gave under 1 eV, HSE06 missed the measured gap by 0.2 eV on average.", "The remaining notes are on the crystal's structure and ground state.", "In r²SCAN, a gap as narrow as this crystal's is often half the real one, or less."]}, "run_times": {"this_property": ["HSE06 single point with band energies (10 atoms, 72 k-points, bands at 7 k-points): 28 s on 16 vCPUs (AMD EPYC).", "r²SCAN single point with independent-particle optics, 2 runs (10 atoms, 144 k-points): 19 s (1 k-point for the optics, 35 empty bands) and 7.6 min (62 empty bands) on 4 vCPUs (AMD EPYC).", "Together these used 39 vCPU-minutes."]}}